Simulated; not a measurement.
{"formula": "Sc3Ga5O12", "space_group": "Ia-3d", "property": "band gap under pressure", "method": {"name": "r²SCAN, from cells of slightly less and more volume with the shape and atoms relaxed, at 0 K", "program": "dft", "known_error": "In our tests of r²SCAN on nine mostly stiff crystals without moments, the gap's dE/d ln V was on average 1.0 eV from the measured one and its dE/dP 7 meV per GPa, though a soft crystal's error per GPa can be many times that."}, "notes": ["The remaining notes are on the crystal's structure and ground state.", "The gap in r²SCAN is typically 20 to 30% too narrow, by our tests."], "structure": {"cell": {"a": 11.95}, "sites": [["Sc", "24c", 0.125, 0, 0.25], ["Ga", "16a", 0, 0, 0], ["Ga", "24d", 0.375, 0, 0.25], ["O", "96h", 0.0242, 0.0596, 0.6519]], "relaxed_in": "r²SCAN", "starting_structure": "a calculated one from the Alexandria database"}, "values": {"gap_slope_with_pressure_meV_per_GPa": 24.9, "gap_slope_with_log_volume_eV": -4.54, "least_direct_gap_slope_with_log_volume_eV": -4.54, "hydrostatic_bulk_modulus_GPa": 182}, "ground_state": {"method": "r²SCAN", "program": "dft", "energy_above_hull_meV_per_atom": 51, "band_gap_eV": 4.23, "magnetic_order": "none"}, "notes_on_the_results": {"notes": ["With 2% less and more volume (steps of 0.02 in ln V), and the shape and atoms relaxed, the pressure changes by +3.81 and −3.47 GPa, which is a bulk modulus of 182 GPa.", "The r²SCAN gap changes by +89 meV when squeezed and by −93 meV when stretched, so dE/d ln V is −4.54 eV and dE/dP is 24.9 meV per GPa.", "The gap stays direct, so the least direct gap has nearly the same slope."]}, "run_times": {"this_property": ["r²SCAN relaxation in a fixed cell, 3 runs (80 atoms, 4×4×4 k-mesh): from 21 s (1 step) to 86 s (4 steps) on 16 vCPUs, summing to 2.2 min.", "r²SCAN single point with band energies, 6 runs (80 atoms, 3×3×3 k-mesh, bands at 16 k-points): 10 to 37 s each on 16 vCPUs, summing to 2.2 min.", "Together these used 70 vCPU-minutes."]}}